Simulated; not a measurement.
{"formula": "YPd3AuB", "space_group": "P6/mmm", "property": "Mössbauer parameters", "of": {"nucleus": "197Au"}, "method": {"name": "r²SCAN", "program": "dft", "known_error": "Those of linear gold(I) were 11 to 38% too small, and those of square-planar gold(III) up to 1.9 mm/s off, most of all where the measured one is near zero."}, "notes": ["Spin–orbit coupling is left out, which can move the gradients at and beside Au. In our tests it moved some heavy elements' by next to nothing, and Bi's in Bi₂Se₃ by over half.", "The line was fitted to shifts from −1.47 to +2.45 mm/s, so one outside that range may be further off."], "values": {"sites": {"Au": {"isomer_shift_mm_per_s": null, "quadrupole_splitting_mm_per_s": -2.6, "Vzz_1e21_V_per_m2": -24.5, "asymmetry": 0, "Vzz_axis": "along c"}}}, "structure": {"cell": {"a": 5.452, "c": 7.6}, "sites": [["Y", "1a", 0, 0, 0], ["Y", "1b", 0, 0, 0.5], ["Pd", "6i", 0.5, 0, 0.3073], ["Au", "2c", "1/3", "2/3", 0], ["B", "2d", "1/3", "2/3", 0.5]], "relaxed_in": "r²SCAN", "starting_structure": "a calculated one, made by putting other elements into a structure from the Materials Project or the Crystallography Open Database and relaxing it with the learned potential PET-OMat"}, "ground_state": {"method": "r²SCAN", "program": "dft", "energy_above_hull_meV_per_atom": 16, "magnetic_order": "none"}, "notes_on_the_results": {"notes": ["The parameters are for atoms at rest. Velocities are for the γ ray of 77.3 keV. The splitting has the sign of eQVzz, for the ground level's tabulated quadrupole moment Q of +547 mb (Stone, IAEA, INDC(NDS)-0833, 2021).", "At Au the isomer shift comes out as +2.99 mm/s.", "By Löwdin's projections in the DFT code, Au's d orbitals hold 9.67 electrons, and dxy + dx²−y² − (dxz + dyz)/2 − dz² is +0.01, with z along the axis of Vzz. These counts move charge from anions to cations, so they compare only between sites with like neighbours, and to about 0.03 electron. A positive imbalance makes Vzz more positive, but uneven p orbitals, which aren't counted, often outweigh it.", "The isomer shift is against a source in Pt, from the density at the nucleus by a straight line that is fitted to the measured shifts of 12 sites. It misses those by nearly a fifth of their range, so the shift isn't given as a value."]}, "run_times": {"this_property": ["r²SCAN single point with electric field gradients (12 atoms, 1,296 k-points): 43 s on 4 vCPUs (Intel Xeon).", "r²SCAN single point with electric field gradients on a coarser k-mesh as a check (12 atoms, 567 k-points): 24 s on 4 vCPUs (Intel Xeon).", "r²SCAN single point (12 atoms, 567 k-points): 23 s on 4 vCPUs (AMD EPYC).", "Together these used 6.0 vCPU-minutes."]}}